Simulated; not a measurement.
{"formula": "Ba7Bi(BO3)6", "space_group": "R-3", "property": "dielectric response", "method": {"name": "r²SCAN finite displacements for the vibrations and the Born charges, by forces and Berry phases, and HSE06 perturbation theory for the electronic permittivity, at 0 K, in its magnetic order", "program": "dft", "known_error": "In our tests of this method on magnetic insulators in which HSE06 gave a value, most of them with a U, the electronic permittivity was typically 5% from the measured one (12 crystals, whose mean errors reached 10%), and the static one typically 7% (15, many measured at room temperature, whose mean errors reached 21%)."}, "notes": ["Perturbation theory here doesn't take r²SCAN with spin, so the electronic permittivity is HSE06's, on the same structure.", "The indices and the reflectance, at normal incidence, hold well below the gap and above the vibrations, and the polarisability is by Clausius and Mossotti's relation. A single permittivity is a mean over directions, and the single index and the reflectance follow from the mean electronic permittivity. The principal indices are listed lowest first, and the birefringence is their spread.", "Tensors have x along a and y in the plane of a and b, and a Born tensor is that of the atom at its site's listed position, with a row for each direction of the field. An element's sites are numbered in the structure's order.", "The listed frequencies are harmonic, at Γ and transverse, with each degenerate set given once. Stability away from Γ wasn't calculated.", "The values leave out spin–orbit coupling.", "The remaining notes are on the crystal's structure and ground state.", "r²SCAN can choose the wrong magnetic order, or give one to a crystal that really has none."], "caution": "Some of these results are doubtful; see the notes after them.", "structure": {"cell": {"a": 13.221, "c": 9.695}, "sites": [["Ba", "3a", 0, 0, 0], ["Ba", "18f", 0.0353, 0.4639, 0.305], ["Bi", "3b", 0, 0, 0.5], ["B", "18f", 0.0571, 0.1972, 0.2479], ["O", "18f", -0.0055, 0.745, 0.8083], ["O", "18f", 0.034, 0.1658, 0.3887], ["O", "18f", 0.0413, 0.8684, 0.1766]], "relaxed_in": "r²SCAN", "starting_structure": "a guess, made by putting other elements into another crystal's structure, and relaxing or resizing it with learned potentials"}, "values": {"static_permittivity": 12.8, "electronic_permittivity": 3.48, "ionic_permittivity": 9.35, "refractive_index": 1.86, "principal_refractive_indices": [1.854, 1.854, 1.886], "birefringence": 0.032, "reflectance_below_the_gap": 0.091, "electronic_polarisability_Å3_per_formula_unit": 52.8, "static_permittivity_tensor": [[13.4, 0, 0], [0, 13.4, 0], [0, 0, 11.7]], "electronic_permittivity_tensor": [[3.44, 0, 0], [0, 3.44, 0], [0, 0, 3.56]], "born_charges_e": [{"site": "Ba1", "mean": 2.67, "tensor": [[2.26, 0.02, 0], [-0.02, 2.26, 0], [0, 0, 3.49]]}, {"site": "Ba2", "mean": 2.77, "tensor": [[2.83, 0.53, 0.04], [0.43, 2.88, 0.03], [0.28, -0.53, 2.61]]}, {"site": "Bi", "mean": 3.58, "tensor": [[3.66, -0.17, 0], [0.17, 3.66, 0], [0, 0, 3.41]]}, {"site": "B", "mean": 1.96, "tensor": [[2.15, -0.74, -0.07], [-0.34, 0.92, -1.4], [-0.76, -0.41, 2.8]]}, {"site": "O1", "mean": -2.12, "tensor": [[-2.27, 0.44, -0.5], [0.73, -1.95, 0.91], [-0.53, 0.41, -2.16]]}, {"site": "O2", "mean": -1.71, "tensor": [[-1.37, 0.08, 0.16], [-0.25, -1.5, 0.52], [0.31, 0.36, -2.26]]}, {"site": "O3", "mean": -1.94, "tensor": [[-1.68, 0.06, 0.13], [-0.25, -1.98, -0.26], [-0.31, -0.43, -2.15]]}], "infrared_active_frequencies_cm-1": [49, 52, 81, 82, 88, 99, 109, 128, 144, 149, 168, 173, 184, 187, 209, 216, 227, 238, 268, 269, 537, 548, 577, 580, 737, 741, 887, 888, 1132, 1159, 1292, 1314], "permittivity_that_each_adds": [0.74, 0.03, 0.04, 0.22, 0.0, 1.1, 0.32, 0.03, 2.55, 0.38, 0.35, 0.47, 0.0, 0.24, 0.37, 1.24, 0.6, 0.04, 0.05, 0.09, 0.01, 0.01, 0.01, 0.0, 0.04, 0.0, 0.0, 0.0, 0.21, 0.07, 0.11, 0.01], "other_optical_frequencies_cm-1": [65, 68, 71, 99, 107, 126, 129, 145, 178, 180, 184, 212, 220, 228, 244, 273, 287, 311, 552, 555, 582, 586, 749, 754, 895, 896, 1126, 1191, 1301, 1305], "highest_polar_longitudinal_frequency_cm-1": 1329}, "ground_state": {"method": "r²SCAN", "program": "dft", "energy_above_hull_meV_per_atom": 0, "magnetic_order": "ferromagnetic", "kind_of_order_is_decided_in_this_method": false}, "notes_on_the_results": {"notes": ["Of the 9.35 that the ions add to the mean permittivity, 2.55 comes from the vibration at 144 cm⁻¹ (kinetic energy 68% O and 21% Ba), 1.24 from that at 216 cm⁻¹ (77% O) and 1.10 from that at 99 cm⁻¹ (61% Ba, 20% Bi and 17% O). The lowest vibration that adds 0.1 or more is at 49 cm⁻¹ (81% Ba and 11% O), and adds 0.74. The polar vibrations' mean frequency, weighted by what each adds and taken over inverse squares, is 114 cm⁻¹.", "The lowest optical vibration's kinetic energy is 81% Ba and 11% O, and the highest one's 73% B and 27% O.", "Where the gap without exact exchange is narrow or closed, as it is here, HSE06's electronic permittivity can be far off.", "Whether it has a gap depends on its magnetic state, since it is a metal in at least one other that was tried.", "The structure's symmetry forbids piezoelectricity.", "A comparison in PBEsol, on the crystal relaxed again, gave no result. In PBEsol the gap is only 0.09 eV, under our limit of 0.1 eV, below which the response to a field may not be converged. That relaxation, and any run in PBEsol with phonons or Berry phases, count in this record's times, but not in its values.", "The remaining notes are on the crystal's structure and ground state.", "The magnetic order is undecided, since a rougher run with opposed spins, which are slight within the atomic spheres, ended near or below parallel spins and wasn't followed up.", "In r²SCAN, a gap as narrow as this crystal's is often half the real one, or less.", "By the formula's charges, its Bi has a partly filled s shell, so in the real crystal those ions may split into two valences, and have no moments. In our tests the lowest forms of BaBiO₃, SrBiO₃ and BiO₂ had two Bi sites and no moments."]}, "run_times": {"this_property": ["r²SCAN finite-difference Γ-point phonons with their ground state (32 atoms, 54 k-points, spin-polarised): 10 min on 16 vCPUs (AMD EPYC).", "r²SCAN single point with Berry-phase polarisation, 33 runs (32 atoms, 5×5×5 k-mesh, spin-polarised): 12 s to 3.7 min each on 16 vCPUs, summing to 58 min.", "HSE06 single point (32 atoms, 3×3×3 k-mesh, spin-polarised): 52 s on 16 vCPUs (AMD EPYC).", "HSE06 DFPT permittivity and Born charges with their ground state (32 atoms, 3×3×3 k-mesh, further k-points of its own for the field's response, spin-polarised): 14 min on 32 vCPUs (Intel Xeon).", "PBEsol single point (32 atoms, 3×3×3 k-mesh, spin-polarised): 14 s on 4 vCPUs (AMD EPYC).", "PBEsol single point, 2 runs (32 atoms, spin-polarised): 15 s (100 k-points) and 24 s (6×6×6 k-mesh) on 16 vCPUs (AMD EPYC).", "PBEsol relaxation (32 atoms, 54 k-points, spin-polarised, 6 steps): 22 s on 16 vCPUs (AMD EPYC).", "PBEsol single point with band energies, 2 runs (32 atoms, 6×6×6 k-mesh, spin-polarised): 38 s (bands at 25 k-points) and 45 s (bands at 98 k-points) on 16 vCPUs (AMD EPYC).", "Together these used 26 vCPU-hours."]}}